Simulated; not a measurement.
{"formula": "Mg5NiO6", "space_group": "C2/m", "property": "band gap and magnetic moments under pressure", "method": {"name": "r²SCAN+U (U = 2.4 eV on Ni), from cells of slightly less and more volume with the shape and atoms relaxed, at 0 K", "program": "dft", "known_error": "In our tests of r²SCAN on nine mostly stiff crystals without moments, the gap's dE/d ln V was on average 1.0 eV from the measured one and its dE/dP 7 meV per GPa, though a soft crystal's error per GPa can be many times that, and those tests say nothing of a magnet's slopes."}, "notes": ["The remaining notes are on the crystal's structure and ground state.", "In our tests on oxides of divalent Mn or Ni, the gap in r²SCAN with a U was mostly too narrow, by up to 1.8 eV.", "r²SCAN+U can choose the wrong magnetic order, or give one to a crystal that really has none."], "values": {"gap_slope_with_pressure_meV_per_GPa": 9.7, "gap_slope_with_log_volume_eV": -1.68, "least_direct_gap_slope_with_log_volume_eV": -1.76, "log_moment_slope_with_log_volume": -0.01, "hydrostatic_bulk_modulus_GPa": 174}, "structure": {"cell": {"a": 5.143, "b": 8.908, "c": 5.142, "beta": 109.47}, "sites": [["Mg", "2a", 0, 0, 0], ["Mg", "4g", 0, 0.3349, 0], ["Mg", "4h", 0, 0.1669, 0.5], ["Ni", "2d", 0, 0.5, 0.5], ["O", "4i", 0.2484, 0, 0.7515], ["O", "8j", 0.2485, 0.1676, 0.2486]], "relaxed_in": "r²SCAN+U (U = 2.4 eV on Ni)", "starting_structure": "a calculated one from the Alexandria database"}, "ground_state": {"method": "r²SCAN+U", "program": "dft", "energy_above_hull_meV_per_atom": 4, "band_gap_eV": 4.36, "magnetic_order": "antiferromagnetic"}, "notes_on_the_results": {"notes": ["With 2% less and more volume (steps of 0.02 in ln V), and the shape and atoms relaxed, in the same magnetic order, the pressure changes by +3.62 and −3.33 GPa, which is a bulk modulus of 174 GPa. Each 1% of volume changes a by 0.33%, b by 0.34% and c by 0.33%, and the angles too.", "The r²SCAN+U gap changes by +32 meV when squeezed and by −35 meV when stretched, so dE/d ln V is −1.68 eV and dE/dP is 9.7 meV per GPa.", "The least direct gap changes by +34 meV when squeezed and by −36 meV when stretched, so its dE/d ln V is −1.76 eV and its dE/dP is 10.1 meV per GPa.", "The integral of the spin density's size, which is 0.17 μB per atom, changes by +0.02% when squeezed and by −0.02% when stretched, so d ln m/d ln V is −0.01."]}, "run_times": {"this_property": ["r²SCAN+U relaxation in a fixed cell, 7 runs (24 atoms, 245 k-points, spin-polarised): from 26 s (1 step) to 2.6 min (3 steps) on 16 vCPUs (AMD EPYC), summing to 8.6 min.", "r²SCAN+U single point with band energies, 3 runs (24 atoms, 245 k-points, bands at 58 k-points, spin-polarised): 23 to 64 s each on 16 vCPUs (AMD EPYC), summing to 1.8 min.", "Together these used 2.8 vCPU-hours."]}}